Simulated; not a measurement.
{"step": "SiH3F* → SiH2F* + H*", "face": "Ir(111)", "about": "Part of a network of reactions for the thermal atomic layer deposition of Ir on itself. The slab was cut from the crystal at rev-vdW-DF2's lattice (a = 3.859 Å), and is 11.1 Å thick, with its lowest 67% of atoms held. In rev-vdW-DF2's tests of this slab with Cl, CO and an adatom, a finer k-mesh than the energies' moved an energy of adsorption by up to 0.02 eV (1.0%), a wider cell (where the site was the same) by 0.05 eV (2.3%), and more held layers by 0.06 eV (2.9%), where the percentages are of those energies' mean size.", "method": "Plane-wave PAW DFT in our DFT code. rev-vdW-DF2 made the structures and vibrations, from starts that learned potentials proposed, and r²SCAN+rVV10, optB88-vdW and RPBE are single points on those structures. optB88-vdW is close kin to rev-vdW-DF2, so their agreement shows little, and RPBE has no dispersion, so it binds large fragments too weakly. A star marks what is adsorbed. Each fragment is alone in its cell on a clean face, where a film that grows is crowded and rough. Energies are electronic, with no zero-point energy unless they say so. The slab is Ir96, with its lowest 64 atoms held, in a cell of 1.03 nm² by 30 Å, with a dipole correction. Its k-mesh is 2×2 shifted for structures and 3×3 shifted for energies, which are extrapolated from a Gaussian smearing of 0.2 eV. Each energy had a search for lower electronic states. rev-vdW-DF2's also tested for a magnet, and the other methods have spin only where it found one. Wavenumbers are with the slab held still, so by the reduced mass the stretch of a bond to one of its atoms is too low, by up to about half where that atom is much the lighter. Reactants and products are each at their lowest found, and apart, from runs that aren't among those timed here. For a metal complex that any cycle doses, a whole silane, H2, O2, O3 and N2O, that is only among the forms in which it lands from the gas. Free molecules and solids were relaxed in rev-vdW-DF2 too, in cells and meshes of their own, and each method has one cutoff for them and the slab. Atoms count as bonded within 1.22 times the sum of their covalent radii plus 0.1 Å, and hollows of different stacking aren't told apart.", "search": "The learned potential PET-MAD began 18 scans and 40 guesses with the bonds half made, and refined the lowest. DFT tried 1 of the lowest paths, and a lower one may exist. Moves between sites and conformers are taken to be faster than the step. One calculator jumped between all these structures, which is the likely cause of any warning on its trajectory's energy.", "known_errors": ["Against 15 barriers of small molecules on Ru, Rh, Ir and NiAl, derived from measurements (three are those of functionals that match molecular beams, one of them RPBE), the mean absolute error was 0.41 eV (46% of the mean size) in rev-vdW-DF2, 0.50 (55%) in r²SCAN+rVV10, 0.35 (39%) in optB88-vdW and 0.16 (18%) in RPBE. On average rev-vdW-DF2 put the 7 from the gas 0.56 eV (77%) too low, the 5 splittings on the surface 0.29 eV (31%) too low and the 3 recombinations 0.28 eV (22%) too high. In rev-vdW-DF2, 29 differences between them of over 0.2 eV (0.87 on average) were 58% off, and 86% had the right sign. So rev-vdW-DF2 missed our pass mark (0.2 eV and 25%, with differences under 50% off and 85% right in sign). RPBE met it. Trends between faces are barely tested. No measured case had a halogen, a precursor or a large ligand, or was on Mo or a silicide.", "A random 162 steps were searched again on PET-MAD alone, about three times as hard and from another seed. In rev-vdW-DF2 its top was over 0.1 eV lower (about 14% of a typical barrier) in 24, and that much higher in 11. Only 10 of the lower ones were converged saddles that lead to the products, and those were at most 0.5 eV lower.", "As a test of the program alone, VASP made r²SCAN+rVV10 single points on the same structures for 1099 steps of smaller fragments without spin. Its barriers differed from our DFT code's by a mean 0.004 eV (0.6% of their mean size), and by at most 0.03."], "outcome": "On the lowest proposed path DFT found no saddle, and its start relaxed straight to the products. The top is no stationary point: DFT relaxed it with its reacting coordinates held where PET-MAD's path was highest, and with springs on any other bond within the adsorbate that was about to part. Its distances from the slab were held too, as a first relaxation slid away from that point or was otherwise unsound.", "in_rev-vdW-DF2": {"apart": {"SiH2F*": "Si to 1 Ir", "H*": "H to 1 Ir"}, "along_the_path": {"top": {"eV_against_the_top_on_the_structures_mesh": 0.0, "parting_Si2–H3_Å": 1.49, "bonded": "no bond to the slab"}, "after": {"eV_against_the_top_on_the_structures_mesh": -2.62, "parting_Si2–H3_Å": 2.28, "bonded": "Si to 2 Ir; H to 1 Ir (×2)"}}, "at_the_top": {"bonds_to_the_slab_Å": "none, and the nearest contact is 3.23 Å", "own_bonds_Å": {"F1–Si2": 1.62, "Si2–H3": 1.49, "Si2–H4": 1.48, "Si2–H5": 1.49}, "bader_charge_e": -0.03, "bader_charges_e": {"F1": -0.88, "Si2": 2.83, "H3": -0.66, "H4": -0.66, "H5": -0.66}, "work_function_eV": {"clean": 5.75, "with_it": 5.29}, "largest_move_of_a_slab_atom_Å": 0.01, "wavenumbers_cm-1": "95i 24i 7i 14 41 65 685 695 803 925 933 944 2187 2195 2228", "structure_Å": "F1 0.00 0.00 2.95; Si2 0.36 -0.87 4.27; H3 -0.91 -1.44 4.80; H4 1.30 -1.94 3.88; H5 0.98 0.05 5.26"}}, "notes": ["SiH3F* has no energy, as it relaxed to SiHF* + 2 H*.", "Past the top further bonds part, to give SiHF* + 2 H*, so the path doesn't end at the equation's products, and any backward rate follows only from detailed balance."], "doubts": ["Some of these results are doubtful; see the notes after them."], "notes_on_the_results": {"doubts": ["On PET-MAD the molecule broke as it landed in 38 of 40 tries, so it probably also has a faster way to split than this one."]}, "run_times": ["a search for a fragment's poses with the learned potential PET-MAD (101 atoms): 570 s on 16 vCPUs (Intel Xeon).", "a search for a step's saddles with the learned potential PET-MAD (101 atoms): 1,887 s on 16 vCPUs (Intel Xeon).", "rev-vdW-DF2 search for a saddle and its ends in our DFT code, with the learned potential PET-MAD choosing the steps (101 atoms): 1,421 s on 16 vCPUs (AMD EPYC).", "rev-vdW-DF2 relaxation of a slab in our DFT code (96 atoms): 58 s on 16 vCPUs (AMD EPYC).", "rev-vdW-DF2 single point on a slab in our DFT code, with a search for lower electronic states, 3 runs (96 to 101 atoms): 37 to 1,111 s each on 16 vCPUs (AMD EPYC, Intel Xeon).", "r²SCAN+rVV10 single point on a slab in our DFT code, with a search for lower electronic states, 2 runs (96 to 101 atoms): 276 to 932 s each on 16 vCPUs (AMD EPYC, Intel Xeon).", "optB88-vdW single point on a slab in our DFT code, with a search for lower electronic states, 2 runs (96 to 101 atoms): 70 to 195 s each on 16 vCPUs (AMD EPYC, Intel Xeon).", "RPBE single point on a slab in our DFT code, with a search for lower electronic states, 2 runs (96 to 101 atoms): 52 to 96 s each on 16 vCPUs (AMD EPYC).", "rev-vdW-DF2 relaxation of a held top in our DFT code, with the learned potential PET-MAD choosing the steps (101 atoms): 172 s on 16 vCPUs (AMD EPYC).", "rev-vdW-DF2 force constants of an adsorbate by finite differences in our DFT code (101 atoms): 1,795 s on 16 vCPUs (Intel Xeon)."]}